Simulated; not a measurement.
{"formula": "Y(OH)3", "space_group": "P6_3/m", "property": "phonon spectrum", "method": {"name": "harmonic phonons by finite displacements in r²SCAN", "program": "The DFT code for the forces and phonopy 4.13 for the interpolation, with our own scripts for the force constants and sums", "known_error": "In our tests of r²SCAN on insulators without moments, the highest optical frequency at Γ, without any longitudinal shift, was typically 1.3% from the measured one (91 crystals) and the entropy at 298 K 1.2% (62), with nine in ten within about 6 and 4%, but one soft polar mode was 30% too low."}, "notes": ["The force constants are from frozen waves at 6 distinct wavevectors, on a superlattice that is at least 12 Å across.", "The LO–TO splitting is from Born charges and ε∞ found by perturbation theory with r²SCAN.", "The optical frequencies at Γ are without the shift of the longitudinal modes.", "The sums over the modes are given whether or not the crystal survives to each temperature, and leave out anharmonicity and thermal expansion.", "An instability between the calculated wavevectors could be missed, as could a weak one to a uniform strain.", "The Debye temperature is that of a Debye spectrum with the same mean frequency, and can lie far from the usual one, which rests on the sound waves.", "The dispersion's lines are in the reciprocal axes of the conventional cell, and run from Γ up to the wave that doubles the primitive cell. A point with * is interpolated, which is least sure for the lowest branches, and can make a real mode imaginary. At ζ = 0 the longitudinal modes have their shift for that direction.", "The remaining notes are on the crystal's structure and ground state.", "The gap in r²SCAN is typically 20 to 30% too narrow, by our tests."], "caution": "The crystal's structure or ground state is in some doubt; see the notes after the results.", "structure": {"cell": {"a": 6.28, "c": 3.532}, "sites": [["Y", "2c", "1/3", "2/3", 0.25], ["O", "6h", 0.396, 0.0846, 0.25], ["H", "6h", 0.2767, 0.1381, 0.25]], "relaxed_in": "r²SCAN", "starting_structure": "a measured one from the Crystallography Open Database"}, "values": {"has_imaginary_modes": false, "highest_frequency_cm-1": 3804, "optical_frequencies_at_gamma_cm-1": [151, 168, 176, 176, 204, 238, 238, 283, 283, 289, 289, 295, 295, 316, 317, 347, 360, 360, 395, 395, 415, 472, 479, 479, 639, 639, 702, 716, 716, 740, 750, 750, 783, 3788, 3797, 3797, 3798, 3798, 3799], "highest_longitudinal_frequency_at_gamma_cm-1": 3804, "frequencies_at_zone_boundary_cm-1": {"M": [60, 74, 115, 119, 135, 153, 172, 233, 234, 248, 252, 275, 290, 314, 320, 322, 322, 342, 368, 371, 383, 391, 418, 429, 440, 454, 461, 651, 670, 690, 704, 736, 760, 767, 773, 785, 3789, 3796, 3798, 3800, 3800, 3801], "L": [123, 123, 130, 130, 207, 207, 211, 211, 236, 236, 260, 260, 267, 267, 311, 311, 331, 331, 358, 358, 375, 375, 418, 418, 542, 542, 552, 552, 622, 622, 762, 762, 776, 776, 833, 833, 3792, 3792, 3796, 3796, 3796, 3796], "A": [131, 131, 131, 131, 228, 228, 228, 228, 234, 234, 270, 270, 283, 283, 283, 283, 333, 333, 362, 362, 362, 362, 410, 410, 564, 564, 564, 564, 618, 618, 779, 779, 779, 779, 799, 799, 3792, 3792, 3796, 3796, 3796, 3796]}, "dispersion_cm-1": {"(ζ, 0, 0)": {"ζ = 0": [0, 0, 0, 151, 168, 176, 176, 204, 238, 238, 283, 283, 289, 295, 295, 316, 317, 335, 347, 360, 395, 395, 415, 443, 472, 479, 479, 639, 639, 702, 716, 740, 750, 750, 782, 783, 3788, 3797, 3797, 3798, 3799, 3804], "ζ = 1/4*": [43, 44, 79, 141, 146, 158, 175, 220, 236, 243, 279, 282, 289, 296, 309, 313, 334, 337, 341, 365, 389, 396, 416, 444, 456, 465, 469, 645, 654, 695, 706, 743, 756, 761, 776, 784, 3788, 3796, 3798, 3798, 3800, 3803], "ζ = 1/2": [60, 74, 115, 119, 135, 153, 172, 233, 234, 248, 252, 275, 290, 314, 320, 322, 322, 342, 368, 371, 383, 391, 418, 429, 440, 454, 461, 651, 670, 690, 704, 736, 760, 767, 773, 785, 3789, 3796, 3798, 3800, 3800, 3801]}, "(ζ, ζ, 0)": {"ζ = 0": [0, 0, 0, 151, 168, 176, 176, 204, 238, 238, 283, 283, 289, 295, 295, 316, 317, 335, 347, 360, 395, 395, 415, 443, 472, 479, 479, 639, 639, 702, 716, 740, 750, 750, 782, 783, 3788, 3797, 3797, 3798, 3799, 3804], "ζ = 1/3*": [100, 100, 103, 110, 110, 145, 175, 244, 244, 255, 258, 258, 292, 302, 314, 314, 340, 340, 376, 376, 382, 391, 434, 434, 437, 437, 444, 664, 664, 694, 694, 750, 765, 766, 766, 779, 3789, 3797, 3799, 3799, 3800, 3800], "ζ = 1/2": [60, 74, 115, 119, 135, 153, 172, 233, 234, 248, 252, 275, 290, 314, 320, 322, 322, 342, 368, 371, 383, 391, 418, 429, 440, 454, 461, 651, 670, 690, 704, 736, 760, 767, 773, 785, 3789, 3796, 3798, 3800, 3800, 3801]}, "(0, 0, ζ)": {"ζ = 0": [0, 0, 0, 151, 176, 176, 204, 238, 238, 283, 283, 289, 289, 295, 295, 315, 317, 347, 360, 360, 395, 395, 415, 472, 479, 479, 618, 639, 639, 702, 716, 716, 740, 750, 750, 783, 3788, 3797, 3797, 3798, 3798, 3799], "ζ = 1/4": [63, 63, 152, 169, 169, 203, 214, 214, 230, 253, 253, 278, 278, 292, 310, 310, 334, 341, 361, 361, 377, 377, 394, 456, 522, 522, 604, 604, 614, 661, 742, 742, 764, 773, 773, 803, 3789, 3796, 3797, 3797, 3797, 3797], "ζ = 1/2": [131, 131, 131, 131, 228, 228, 228, 228, 234, 234, 270, 270, 283, 283, 283, 283, 333, 333, 362, 362, 362, 362, 410, 410, 564, 564, 564, 564, 618, 618, 779, 779, 779, 779, 799, 799, 3792, 3792, 3796, 3796, 3796, 3796]}}, "density_of_states": {"bin_width_cm-1": 200, "percent_of_modes": [14, 39, 13, 17, 3, 0, 0, 0, 0, 0, 0, 0, 0, 0, 0, 0, 0, 0, 14, 1]}, "mean_frequency_cm-1": 887, "mean_frequency_by_element_cm-1": {"Y": 182, "O": 394, "H": 1614}, "debye_temperature_of_the_mean_frequency_K": 1701, "widest_gap_cm-1": 2948, "branch_groups": [{"branches": 36, "range_cm-1": [0, 840], "kinetic_energy_percent": {"O": 49, "H": 34, "Y": 17}}, {"branches": 6, "range_cm-1": [3788, 3804], "kinetic_energy_percent": {"H": 94}}], "zero_point_energy_meV_per_atom": 164.9, "vibrational_free_energy_meV_per_atom": {"50 K": 165, "100 K": 164, "200 K": 158, "298 K": 146, "600 K": 80, "1000 K": -54}, "vibrational_entropy_J_per_K_mol_atoms": {"50 K": 0.7, "100 K": 2.9, "200 K": 8.8, "298 K": 14.3, "600 K": 26.7, "1000 K": 37.1}, "isochoric_heat_capacity_J_per_K_mol_atoms": {"50 K": 1.6, "100 K": 5.5, "200 K": 11.9, "298 K": 15.5, "600 K": 19.5, "1000 K": 21.1}, "isochoric_specific_heat_at_298_K_J_per_g_K": 0.775, "mean_on_site_force_constant_N_per_m": {"Y": 233, "O": 374, "H": 286}, "rms_displacement_along_one_axis_at_298_K_Å": {"Y": 0.077, "O": 0.095, "H": 0.185}, "rms_displacement_along_one_axis_at_0_K_Å": {"Y": 0.037, "O": 0.062, "H": 0.152}, "rms_displacement_by_axis_at_298_K_Å": {"Y": {"c": 0.065, "perpendicular to c": 0.082}, "O": {"c": 0.098, "perpendicular to c": 0.094}, "H": {"c": 0.233, "perpendicular to c": 0.156}}}, "measured": ["Measured: standard entropy 99.19 J/(mol K), or 14.17 J/(K·mol of atoms) (298.15 K, low-temperature calorimetry).", "Measured: standard entropy 99.19 J/(mol K) (298.15 K, low-temperature calorimetry)."], "ground_state": {"method": "r²SCAN", "program": "dft", "energy_above_hull_meV_per_atom": 0, "magnetic_order": "none"}, "notes_on_the_results": {"notes": ["The zone's boundary is listed only where a wave doubles the cell. The softest mode there has 64% of its kinetic energy on Y and 34% on O, and moves the atoms mostly perpendicular to c. O moves furthest.", "The remaining notes are on the crystal's structure and ground state.", "Learned potentials relaxed some other structures of this formula and put them higher, and DFT didn't calculate them, so one may still be lower."]}, "run_times": {"this_property": ["r²SCAN single point, 11 runs (14 atoms, 128 k-points): 7 to 16 s each on 4 vCPUs (AMD EPYC), summing to 2.3 min.", "r²SCAN single point, 44 runs: from 7 s (28 atoms, 64 k-points) to 28 s (56 atoms, 32 k-points) on 16 vCPUs (AMD EPYC), summing to 9.0 min.", "r²SCAN DFPT permittivity and Born charges with their ground state (14 atoms, 112 k-points, further k-points of its own for the field's response): 7 s on 16 vCPUs (AMD EPYC).", "phonopy, phonon spectrum and thermal properties from given force constants (14 atoms): 5 s on 4 vCPUs (AMD EPYC).", "phonopy, phonon density of states from given force constants (14 atoms): 4 s on 4 vCPUs (AMD EPYC).", "phonopy, phonon dispersion from given force constants (14 atoms): 2 s on 4 vCPUs (AMD EPYC).", "Together these used 2.6 vCPU-hours."]}}